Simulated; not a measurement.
{"series": "The dislocations of Zr, each in its lowest form found", "what_changes": "the dislocation", "about": "These values are gathered from the members' own records, and the series may have further members that aren't given here. A pair of members is compared in the methods that have both. The methods disagree on it if two put it in opposite orders, each by more than any stated margin, and it's otherwise too close to tell if one is within that margin. Signs are counted likewise. A percentage is null where the mean size is within the margin. Agreement between methods doesn't show that they're right.", "quantities": [{"quantity": "the excess energy in that array, in eV for each Å of line", "methods_and_checks": ["Plane-wave PAW DFT, on periodic arrays of dislocations 1 to 4 nm apart. PBEsol relaxed the structures, or RPBE those of Fe, Co and Ni, and the other methods are single points. Three cores were compared with electron micrographs, within a check that failed on semiconductors. r²SCAN makes Al's Lomer core compact, as seen. In PBEsol, Ti's prismatic edge is 7% too narrow, and the partials of Al's 60° dislocation are 24% too far apart (18–36% by other fits, with 30% allowed). Energies, bond lengths and all other cores, including every bcc one, are unchecked."], "members": [{"member": "prismatic ⟨a⟩ edge dislocation", "PBEsol": 0.634, "r²SCAN": 0.756, "RPBE": 0.704}, {"member": "basal ⟨a⟩ edge dislocation", "PBEsol": 0.577, "r²SCAN": 0.76, "RPBE": 0.669}], "agreement": {"margin": 0.005, "all methods": {"on_each_member's_sign": {"agree": 2, "disagree": 0}, "on_each_pair's_order": {"agree": 0, "disagree": 0, "too_close_to_tell": 1}}, "r²SCAN against PBEsol": {"on_each_member's_sign": {"agree": 2, "disagree": 0}, "on_each_pair's_order": {"agree": 0, "disagree": 0, "too_close_to_tell": 1}, "mean_difference": 0.153, "mean_absolute_difference_as_percent_of_the_mean_size": 25.2, "mean_absolute_difference_in_changes_between_members_as_percent_of_their_mean_size": 107.0}, "RPBE against PBEsol": {"on_each_member's_sign": {"agree": 2, "disagree": 0}, "on_each_pair's_order": {"agree": 1, "disagree": 0}, "mean_difference": 0.081, "mean_absolute_difference_as_percent_of_the_mean_size": 13.4, "mean_absolute_difference_in_changes_between_members_as_percent_of_their_mean_size": 38.6}}}]}